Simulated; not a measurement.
{"series": "P on Si's site in β-Si3N4, at each charge, as a scatterer of heat", "what_changes": "the charge", "about": "These values are gathered from the members' own records, and the series may have further members that aren't given here. A pair of members is compared in the methods that have both. The methods disagree on it if two put it in opposite orders, each by more than any stated margin, and it's otherwise too close to tell if one is within that margin. Signs are counted likewise. A percentage is null where the mean size is within the margin. Agreement between methods doesn't show that they're right.", "quantities": [{"quantity": "the thermal resistivity that 1e20 defects per cm³ add at 300 K, in m K/kW", "methods_and_checks": ["Each value is from VASP's force constants in that method, our T-matrix for one defect, and phono3py's Boltzmann equation, with our own sum over the three lowest branches. HSE06 and PBEsol take part of their force constants from r²SCAN, so the three aren't independent. Scattering by free carriers is left out, and for dopants that give them the measured added resistivity is typically four times r²SCAN's. For other impurities r²SCAN's is typically off by a factor of 1.6, either way. Both missed our pass mark of 1.5. Defects nearly always lower the conductivity, so the tally of signs says little here."], "members": [{"member": "a charge of +1", "note": "Our conductivity of pure β-Si3N4 is 1.5 to 2 times the measured one.", "r²SCAN": 0.418, "HSE06": 0.443, "PBEsol": 0.524}, {"member": "a charge of −1", "note": "In r²SCAN the guest has moved 1.4 Å off the site of the Si that it replaces, so it isn't a plain substitution, and is more like an interstitial beside a vacancy. Our conductivity of pure β-Si3N4 is 1.5 to 2 times the measured one.", "r²SCAN": 3.75, "HSE06": 3.82, "PBEsol": 4.52}, {"member": "a charge of −3", "note": "In r²SCAN the guest has moved 1.8 Å off the site of the Si that it replaces, so it isn't a plain substitution, and is more like an interstitial beside a vacancy. Our conductivity of pure β-Si3N4 is 1.5 to 2 times the measured one.", "r²SCAN": 6.58, "HSE06": 6.74, "PBEsol": 8.25}], "agreement": {"all methods": {"on_each_member's_sign": {"agree": 3, "disagree": 0}, "on_each_pair's_order": {"agree": 3, "disagree": 0}}, "HSE06 against r²SCAN": {"on_each_member's_sign": {"agree": 3, "disagree": 0}, "on_each_pair's_order": {"agree": 3, "disagree": 0}, "mean_difference": 0.085, "mean_absolute_difference_as_percent_of_the_mean_size": 2.4, "mean_absolute_difference_in_changes_between_members_as_percent_of_their_mean_size": 2.2}, "PBEsol against r²SCAN": {"on_each_member's_sign": {"agree": 3, "disagree": 0}, "on_each_pair's_order": {"agree": 3, "disagree": 0}, "mean_difference": 0.849, "mean_absolute_difference_as_percent_of_the_mean_size": 23.7, "mean_absolute_difference_in_changes_between_members_as_percent_of_their_mean_size": 25.4}}}, {"quantity": "the fall in the conductivity, as a mean over directions, at 300 K with 1e20 defects per cm³, in per cent", "methods_and_checks": ["Each value is from VASP's force constants in that method, our T-matrix for one defect, and phono3py's Boltzmann equation, with our own sum over the three lowest branches. HSE06 and PBEsol take part of their force constants from r²SCAN, so the three aren't independent. Scattering by free carriers is left out, and for dopants that give them the measured added resistivity is typically four times r²SCAN's. For other impurities r²SCAN's is typically off by a factor of 1.6, either way. Both missed our pass mark of 1.5. Defects nearly always lower the conductivity, so the tally of signs says little here."], "members": [{"member": "a charge of +1", "note": "Our conductivity of pure β-Si3N4 is 1.5 to 2 times the measured one.", "r²SCAN": 8.0, "HSE06": 8.4, "PBEsol": 7.9}, {"member": "a charge of −1", "note": "In r²SCAN the guest has moved 1.4 Å off the site of the Si that it replaces, so it isn't a plain substitution, and is more like an interstitial beside a vacancy. Our conductivity of pure β-Si3N4 is 1.5 to 2 times the measured one.", "r²SCAN": 43.8, "HSE06": 44.2, "PBEsol": 42.7}, {"member": "a charge of −3", "note": "In r²SCAN the guest has moved 1.8 Å off the site of the Si that it replaces, so it isn't a plain substitution, and is more like an interstitial beside a vacancy. Our conductivity of pure β-Si3N4 is 1.5 to 2 times the measured one.", "r²SCAN": 57.8, "HSE06": 58.3, "PBEsol": 57.6}], "agreement": {"margin": 1.0, "all methods": {"on_each_member's_sign": {"agree": 3, "disagree": 0}, "on_each_pair's_order": {"agree": 3, "disagree": 0}}, "HSE06 against r²SCAN": {"on_each_member's_sign": {"agree": 3, "disagree": 0}, "on_each_pair's_order": {"agree": 3, "disagree": 0}, "mean_difference": 0.433, "mean_absolute_difference_as_percent_of_the_mean_size": 1.2, "mean_absolute_difference_in_changes_between_members_as_percent_of_their_mean_size": 0.2}, "PBEsol against r²SCAN": {"on_each_member's_sign": {"agree": 3, "disagree": 0}, "on_each_pair's_order": {"agree": 3, "disagree": 0}, "mean_difference": -0.467, "mean_absolute_difference_as_percent_of_the_mean_size": 1.3, "mean_absolute_difference_in_changes_between_members_as_percent_of_their_mean_size": 2.0}}}, {"quantity": "the guest's mean stiffness against being moved alone, as a change in per cent from that of the atom that it replaces", "methods_and_checks": ["Each value is from VASP's force constants in that method, our T-matrix for one defect, and phono3py's Boltzmann equation, with our own sum over the three lowest branches. HSE06 and PBEsol take part of their force constants from r²SCAN, so the three aren't independent. Scattering by free carriers is left out, and for dopants that give them the measured added resistivity is typically four times r²SCAN's. For other impurities r²SCAN's is typically off by a factor of 1.6, either way. Both missed our pass mark of 1.5."], "members": [{"member": "a charge of +1", "note": "Our conductivity of pure β-Si3N4 is 1.5 to 2 times the measured one.", "r²SCAN": 24.0, "HSE06": 26.0, "PBEsol": 24.0}, {"member": "a charge of −1", "note": "In r²SCAN the guest has moved 1.4 Å off the site of the Si that it replaces, so it isn't a plain substitution, and is more like an interstitial beside a vacancy. Our conductivity of pure β-Si3N4 is 1.5 to 2 times the measured one.", "r²SCAN": -32.0, "HSE06": -29.0, "PBEsol": -33.0}, {"member": "a charge of −3", "note": "In r²SCAN the guest has moved 1.8 Å off the site of the Si that it replaces, so it isn't a plain substitution, and is more like an interstitial beside a vacancy. Our conductivity of pure β-Si3N4 is 1.5 to 2 times the measured one.", "r²SCAN": -48.0, "HSE06": -47.0, "PBEsol": -50.0}], "agreement": {"margin": 2.0, "all methods": {"on_each_member's_sign": {"agree": 3, "disagree": 0}, "on_each_pair's_order": {"agree": 3, "disagree": 0}}, "HSE06 against r²SCAN": {"on_each_member's_sign": {"agree": 3, "disagree": 0}, "on_each_pair's_order": {"agree": 3, "disagree": 0}, "mean_difference": 2.0, "mean_absolute_difference_as_percent_of_the_mean_size": 5.8, "mean_absolute_difference_in_changes_between_members_as_percent_of_their_mean_size": 2.8}, "PBEsol against r²SCAN": {"on_each_member's_sign": {"agree": 3, "disagree": 0}, "on_each_pair's_order": {"agree": 3, "disagree": 0}, "mean_difference": -1.0, "mean_absolute_difference_as_percent_of_the_mean_size": 2.9, "mean_absolute_difference_in_changes_between_members_as_percent_of_their_mean_size": 2.8}}}]}